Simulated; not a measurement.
{"material": "amorphous Hf₅₈Al₄₂ oxide", "family": "amorphous high-κ oxides", "design": {"base": "Al", "second": "Hf", "second_percent": 58, "third": null, "third_percent": 0, "fourth": null, "fourth_percent": 0, "nitrogen": 0}, "nominal_atomic_percent": {"Al": 15.05, "Hf": 20.79, "O": 64.16}, "method": "One cell of this glass, which learned potentials quenched from the melt and DFT then relaxed. One cell's values scatter about the glass's. Springs kept the hot anions from pairing. So fast a quench leaves more disorder than a real glass has, and the composition may really crystallise or unmix. VASP then calculated the cells in r²SCAN+rVV10 at one k-point, without spin. A cell counts as relaxed if no force is over 0.15 eV/Å. A learned potential proposes how the ions follow a strain or a field, and directions in which it slides are pinned. That can leave one cell's modulus a fifth too high. The moduli are Voigt's averages, an upper bound. Neighbours are counted within 1.32 times the cation's usual distance to its three nearest anions, and their means are over the cations. The mean bond length averages each kind of bond's median. The formation energy is from the elements' crystals and molecules, whose runs had their own cutoff and k-meshes, with no correction. The electrons' responses are plain r²SCAN's. The spectrum is of independent electrons on a finer mesh, with the empty bands raised by HSE06's shift. Tauc's line is fitted where α is 30,000 to 200,000 per cm, and no gap is given where it ends well below the cells' lowest transitions. The index is at 633 nm, from ε∞ in a finite field, with that spectrum's dispersion.", "check_against_measurements": {"summary": "Against measurements on dense films and bulk glasses of oxides and oxynitrides, this method's mean error, and its root-mean-square error in a change, were: density 1% low and 5% (45 cases); Young's modulus 18% low and 21% (29 cases); index 1% high and 3% (34 cases); dielectric constant κ 3% low and 37% (76 cases); Tauc gap 13% low and 23% (31 cases, and 1 with no value). Over amorphous materials of all sorts, they were 1% high and 2% for 50 bond lengths, and 1% high and 13% for 53 coordination numbers. No formation energy or thermal conductivity was compared.", "properties": {"density": {"bar": "met", "least_change_taken_as_resolved": "12%"}, "Young's modulus": {"bar": "missed, with an error in a change of 21% (23% among films), against a bar of 11% and 64% for predicting no change", "least_change_taken_as_resolved": "26%"}, "refractive index": {"bar": "missed, with an error in a change of 4.1% among films, against a bar of 3.5% and 19% for predicting no change", "least_change_taken_as_resolved": "7%"}, "dielectric constant κ": {"bar": "missed, with an error in a change of 37% (45% among films), against a bar of 15% and 90% for predicting no change", "least_change_taken_as_resolved": "57%"}, "Tauc gap": {"bar": "missed, with an error in a change of 23%, against a bar of 9% and 39% for predicting no change", "least_change_taken_as_resolved": "26%"}, "mean bond length": {"bar": "missed, with an error in a change of 2.7% among films, against a bar of 2% and 22% for predicting no change", "least_change_taken_as_resolved": "4%"}, "mean coordination number": {"bar": "missed, with an error in a change of 13% (15% among films), against a bar of 10% and 69% for predicting no change", "least_change_taken_as_resolved": "17%"}}}, "atoms_in_the_cell": {"Al": 16, "Hf": 21, "O": 66}, "density_g_per_cm3": 7.237, "youngs_modulus_gpa": 141.789, "mean_coordination": 5.649, "mean_bond_length_angstrom": 2.002, "formation_energy_ev_per_atom": -3.522, "static_dielectric_constant": 14.38, "refractive_index": 1.942, "tauc_gap_ev": 5.759, "bulk_modulus_gpa": 117.003, "shear_modulus_gpa": 54.617, "electronic_dielectric_constant": 3.679, "hse06_gap_between_levels_at_gamma_ev": 5.433, "failures": [], "structure_from_the_learned_potential": {"cubic_cell_side_angstrom": 10.655, "positions_angstrom": {"Al": [[5.259, 2.914, 3.852], [1.001, 9.649, 9.918], [10.122, 2.342, 10.506], [6.933, 1.881, 6.374], [3.071, 4.936, 7.315], [0.11, 2.04, 3.101], [6.539, 9.532, 7.168], [3.605, 1.911, 6.3], [7.825, 2.45, 3.232], [1.717, 2.403, 8.518], [6.133, 4.884, 5.948], [10.053, 2.01, 5.91], [4.995, 1.325, 8.67], [8.951, 4.864, 4.773], [0.784, 9.284, 2.469], [9.734, 0.667, 8.086]], "Hf": [[7.798, 3.716, 8.741], [8.467, 10.227, 4.45], [5.437, 3.194, 0.392], [8.711, 7.28, 6.802], [5.375, 6.373, 8.83], [1.535, 7.317, 4.78], [5.562, 8.312, 4.479], [5.869, 0.075, 2.292], [4.092, 5.882, 3.044], [2.718, 5.037, 10.419], [7.084, 5.578, 1.783], [8.975, 10.595, 1.108], [1.15, 10.029, 6.385], [6.461, 9.151, 10.167], [1.313, 7.234, 7.981], [8.667, 6.906, 10.063], [1.196, 4.119, 4.986], [2.746, 1.343, 0.715], [2.91, 0.306, 3.795], [0.167, 5.676, 2.262], [3.356, 8.505, 0.481]], "O": [[0.939, 2.082, 4.807], [7.641, 8.437, 8.174], [1.375, 9.448, 4.39], [7.003, 3.669, 6.837], [3.889, 2.056, 4.458], [5.273, 4.7, 1.876], [2.774, 3.527, 6.239], [3.265, 3.385, 0.766], [2.114, 4.096, 8.674], [7.483, 5.793, 8.522], [1.473, 1.09, 2.429], [9.583, 3.637, 9.516], [4.026, 0.952, 2.196], [5.116, 4.568, 4.498], [9.95, 3.835, 5.842], [1.751, 5.824, 6.371], [9.253, 1.847, 4.225], [6.704, 6.913, 0.061], [0.352, 3.792, 3.026], [4.564, 1.423, 10.432], [0.783, 7.516, 2.795], [8.116, 4.316, 3.248], [2.179, 5.44, 3.701], [6.309, 2.523, 9.244], [5.257, 1.716, 6.902], [4.81, 4.835, 9.876], [3.237, 1.645, 8.154], [5.898, 10.385, 8.594], [9.075, 6.205, 1.284], [2.312, 8.433, 6.76], [7.796, 0.722, 2.75], [2.561, 9.356, 2.124], [3.644, 7.443, 4.308], [1.632, 7.99, 9.862], [7.286, 4.21, 0.282], [7.715, 5.814, 5.648], [3.082, 6.27, 8.622], [0.194, 9.753, 0.784], [9.813, 9.878, 2.959], [8.556, 1.864, 7.343], [0.946, 5.272, 0.539], [9.988, 6.827, 8.523], [4.739, 8.121, 9.519], [0.466, 1.722, 7.474], [8.49, 8.788, 0.011], [6.948, 9.277, 3.34], [10.378, 5.875, 4.437], [9.376, 0.843, 9.833], [1.166, 2.022, 10.172], [3.39, 6.556, 1.182], [9.884, 0.104, 6.065], [0.268, 9.882, 8.34], [5.619, 8.249, 6.435], [8.207, 8.473, 5.385], [6.991, 0.143, 0.522], [4.855, 5.424, 7.055], [5.978, 6.778, 3.131], [0.004, 7.86, 6.283], [4.681, 10.015, 3.986], [9.716, 1.933, 1.531], [6.1, 2.401, 2.292], [2.606, 10.292, 10.248], [7.121, 0.088, 6.017], [6.737, 2.374, 4.662], [2.747, 0.4, 5.894], [5.164, 9.187, 1.12]]}}, "structure_relaxed_by_dft": {"cubic_cell_side_angstrom": 10.631, "positions_angstrom": {"Al": [[5.245, 2.904, 3.822], [0.994, 9.61, 9.894], [10.092, 2.365, 10.495], [6.911, 1.875, 6.355], [3.062, 4.923, 7.295], [0.103, 2.026, 3.103], [6.54, 9.496, 7.159], [3.6, 1.907, 6.308], [7.816, 2.448, 3.209], [1.704, 2.41, 8.509], [6.113, 4.866, 5.915], [10.024, 1.997, 5.905], [4.984, 1.305, 8.664], [8.928, 4.851, 4.756], [0.801, 9.282, 2.475], [9.7, 0.655, 8.078]], "Hf": [[7.77, 3.72, 8.716], [8.44, 10.207, 4.434], [5.425, 3.187, 0.372], [8.677, 7.25, 6.79], [5.347, 6.387, 8.763], [1.552, 7.31, 4.777], [5.584, 8.287, 4.491], [5.843, 0.081, 2.281], [4.081, 5.876, 3.033], [2.728, 5.035, 10.391], [7.058, 5.584, 1.761], [8.957, 10.565, 1.11], [1.143, 10.021, 6.373], [6.46, 9.131, 10.149], [1.294, 7.204, 7.955], [8.651, 6.888, 10.036], [1.196, 4.106, 4.973], [2.739, 1.327, 0.715], [2.909, 0.316, 3.806], [0.163, 5.67, 2.269], [3.353, 8.488, 0.471]], "O": [[0.941, 2.053, 4.802], [7.657, 8.443, 8.177], [1.376, 9.443, 4.379], [6.984, 3.662, 6.815], [3.88, 2.062, 4.469], [5.256, 4.691, 1.858], [2.753, 3.507, 6.241], [3.267, 3.366, 0.734], [2.087, 4.108, 8.652], [7.464, 5.804, 8.47], [1.452, 1.065, 2.425], [9.567, 3.646, 9.476], [4.014, 0.996, 2.222], [5.104, 4.558, 4.466], [9.922, 3.818, 5.825], [1.741, 5.804, 6.353], [9.227, 1.825, 4.223], [6.686, 6.905, 0.044], [0.361, 3.778, 3.03], [4.576, 1.379, 10.436], [0.796, 7.51, 2.794], [8.109, 4.304, 3.227], [2.179, 5.426, 3.686], [6.287, 2.511, 9.212], [5.247, 1.706, 6.899], [4.811, 4.834, 9.828], [3.232, 1.661, 8.17], [5.891, 10.353, 8.574], [9.051, 6.202, 1.289], [2.285, 8.407, 6.728], [7.773, 0.715, 2.747], [2.577, 9.359, 2.115], [3.656, 7.424, 4.315], [1.623, 7.953, 9.84], [7.273, 4.219, 0.247], [7.683, 5.797, 5.615], [3.089, 6.268, 8.586], [0.203, 9.729, 0.788], [9.803, 9.867, 2.963], [8.531, 1.847, 7.32], [0.954, 5.247, 0.555], [9.96, 6.788, 8.496], [4.72, 8.118, 9.498], [0.47, 1.695, 7.463], [8.492, 8.767, 0.031], [6.938, 9.25, 3.313], [10.358, 5.858, 4.429], [9.354, 0.859, 9.821], [1.156, 2.027, 10.166], [3.386, 6.546, 1.171], [9.846, 0.091, 6.054], [0.251, 9.848, 8.328], [5.615, 8.176, 6.474], [8.124, 8.45, 5.387], [6.988, 0.146, 0.52], [4.83, 5.38, 7.019], [5.971, 6.774, 3.118], [10.615, 7.84, 6.262], [4.673, 9.976, 3.98], [9.67, 1.953, 1.544], [6.106, 2.405, 2.267], [2.596, 10.264, 10.202], [7.082, 0.08, 5.993], [6.719, 2.363, 4.639], [2.763, 0.39, 5.911], [5.151, 9.174, 1.116]]}}, "run_times": ["melt and quench on the learned potential PET-MAD-S 1.6 (with VASP's single points, to correct its pressure), 4 runs (98 to 103 atoms): 2,919 to 6,478 s each on 4 vCPUs (AMD EPYC, Intel Xeon).", "r²SCAN+rVV10 relaxation in VASP, 6 runs (98 to 103 atoms): 214 to 1,431 s each on 16 vCPUs (AMD EPYC, Intel Xeon).", "r²SCAN response to a field in VASP, 4 runs (98 to 103 atoms): 679 to 1,940 s each on 16 vCPUs (AMD EPYC).", "r²SCAN+rVV10 force constants in VASP, 4 runs (98 to 103 atoms): 515 to 835 s each on 16 vCPUs (AMD EPYC, Intel Xeon).", "r²SCAN+rVV10 elastic constants in VASP, 6 runs (98 to 103 atoms): 656 to 1,142 s each on 16 vCPUs (AMD EPYC, Intel Xeon).", "HSE06 levels in VASP, 4 runs (98 to 103 atoms): 139 to 243 s each on 16 vCPUs (AMD EPYC, Intel Xeon).", "r²SCAN optical spectrum in VASP, 4 runs (98 to 103 atoms): 424 to 606 s each on 16 vCPUs (AMD EPYC, Intel Xeon).", "melt and quench on the learned potential PET-MAD-S 1.6, 2 runs (103 atoms): 4,311 to 4,903 s each on 4 vCPUs (Intel Xeon)."]}